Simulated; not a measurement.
{"formula": "MgIrGa", "space_group": "I4mm", "property": "Mössbauer parameters", "of": {"nucleus": "193Ir"}, "method": {"name": "r²SCAN", "program": "dft", "known_error": "These runs use's own PAW data, which differ from the ground state's."}, "notes": ["Spin–orbit coupling is left out, which can move the gradients at and beside Ir. In our tests it moved some heavy elements' by next to nothing, and Bi's in Bi₂Se₃ by over half."], "values": {"sites": {"Ir": {"isomer_shift_mm_per_s": -0.61, "quadrupole_splitting_mm_per_s": -2.42, "Vzz_1e21_V_per_m2": -15.7, "asymmetry": 0, "Vzz_axis": "along c"}}}, "structure": {"cell": {"a": 3.162, "c": 9.08}, "sites": [["Mg", "2a", 0, 0, 0], ["Ir", "2a", 0, 0, 0.3264], ["Ga", "2a", 0, 0, 0.6843]], "relaxed_in": "r²SCAN", "starting_structure": "a calculated one from the Alexandria database"}, "ground_state": {"method": "r²SCAN", "program": "dft", "energy_above_hull_meV_per_atom": null, "magnetic_order": "none"}, "notes_on_the_results": {"notes": ["The parameters are for atoms at rest. Velocities are for the γ ray of 73 keV. The splitting has the sign of eQVzz, for the ground level's tabulated quadrupole moment Q of +751 mb (Stone, IAEA, INDC(NDS)-0833, 2021).", "By Löwdin's projections in the DFT code, Ir's d orbitals hold 8.30 electrons, and dxy + dx²−y² − (dxz + dyz)/2 − dz² is −0.20, with z along the axis of Vzz. These counts move charge from anions to cations, so they compare only between sites with like neighbours, and to about 0.03 electron. A positive imbalance makes Vzz more positive, but uneven p orbitals, which aren't counted, often outweigh it.", "The isomer shift is against Ir metal, from the density at the nucleus by a straight line that is fitted to the measured shifts of 7 sites. So few sites make the known error itself unsure, and five of them are complex ions, which we calculated in salts of our own choice.", "The remaining notes are on the crystal's structure and ground state.", "We don't give the energy above the hull, which is in doubt."]}, "run_times": {"this_property": ["r²SCAN single point with electric field gradients (3 atoms, 23,328 k-points): 90 s on 4 vCPUs (Intel Xeon).", "r²SCAN single point with electric field gradients on a coarser k-mesh as a check (3 atoms, 9,000 k-points): 33 s on 4 vCPUs (Intel Xeon).", "r²SCAN single point (3 atoms, 4,500 k-points): 20 s on 4 vCPUs (AMD EPYC).", "Together these used 9.5 vCPU-minutes."]}}